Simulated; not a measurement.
{"formula": "BaIrGeBi", "space_group": "P4/nmm", "property": "Bader charges", "method": {"name": "r²SCAN+rVV10, with Bader's analysis of the density", "program": "our DFT code", "known_error": "In our tests on over 100 crystals, our DFT code's and VASP's mean charges of an element differed by 0.01 e in the median, and by about 0.3 e at most, in perchlorates, where our DFT code's match a calculation with all the electrons."}, "notes": ["A Bader charge is not an oxidation state: in a salt it's usually smaller, and in an alloy it also counts how the atoms share the space.", "Our own script averages the atoms' charges, and gives any maximum of the density on a bond between two like atoms of a non-metal or metalloid to those atoms.", "Electrons between the atoms, as in an electride, count as an atom's unless the density has a maximum there.", "The values leave out spin–orbit coupling."], "structure": {"origin_choice": 2, "cell": {"a": 4.318, "c": 11.745}, "sites": [["Ba", "2c", 0.25, 0.25, 0.2424], ["Ir", "2a", 0.75, 0.25, 0], ["Ge", "2c", 0.25, 0.25, 0.8948], ["Bi", "2b", 0.75, 0.25, 0.5]], "relaxed_in": "r²SCAN+rVV10", "starting_structure": "a calculated one from the Alexandria database"}, "values": {"mean_charges_e": {"Ba": 1.28, "Ir": -0.8, "Ge": -0.01, "Bi": -0.48}, "mean_basin_volumes_Å3": {"Ba": 28.1, "Ir": 22.4, "Ge": 22.2, "Bi": 36.9}}, "ground_state": {"method": "r²SCAN+rVV10", "program": "our DFT code", "energy_above_hull_meV_per_atom": 92, "magnetic_order": "none"}, "run_times": {"this_property": ["Our DFT code, r²SCAN+rVV10 single point with Bader charges (8 atoms, 384 k-points): 48 s on 4 vCPUs (Intel Xeon)."]}}